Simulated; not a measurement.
{"formula": "BiSbTe3", "space_group": "P2/m", "property": "core-level shift in X-ray photoemission", "of": {"line": "Bi 4f", "reference": "bismuth, in space group 166"}, "method": {"name": "r²SCAN without spin–orbit coupling, with a core electron taken out of one atom in a supercell of 40 atoms, and the valence electrons relaxed (ΔSCF). Our own script subtracts the reference crystal's result", "program": "VASP 6.6.1, with our DFT code and pydefect 0.10.1 for a charged supercell's images", "known_error": "In our tests on 31 lines of mostly covalent crystals with a gap and no oxygen or halogen, it missed the measured shifts by 0.3 eV on average, usually too high, and by about 0.9 in diamond, AlN and ZnS, while in ionic oxides most shifts were about 1 eV too high."}, "notes": ["The hole leaves the supercell charged. The screening part includes a correction of +0.06 eV for its periodic images, with the electrons' permittivity of 20.7 to 33.9 that our DFT code gives in r²SCAN.", "Counted from the valence band's top, as the known error's measurements of such crystals are too, a shift tells as much of that top as of the atom's charge. Counted from the Fermi level, as most spectra are, the line would lie higher by up to that top's real distance from the conduction band. The top is r²SCAN's, whose error differs between kinds of state, so a small shift between two crystals with unlike tops may be the functional's.", "If the valence band's top is mainly of the p states of Te, spin–orbit coupling would raise it, and the shift with it, by tenths of an eV.", "A positive shift is a higher binding energy than the reference's. The initial-state part is from the level's depth in the ground state, and the screening part is positive where the hole is screened less well than in the reference. Satellites, vibrations and surfaces are left out.", "The level's depth is from the crystal's own cell, and the screening part from two runs of the supercell with the same settings, with the hole and without. There the hole's atom is a species of its own, and the others may have softer PAW files.", "The reference was calculated at its measured structure.", "The remaining notes are on the crystal's structure and ground state.", "The ground state's two gaps alone don't show whether spin–orbit coupling has inverted the bands.", "Without spin–orbit coupling, the gap in r²SCAN+rVV10 of a compound of Pb, Bi or Po can be far wider than the real one, as it is in PbTe and Bi₂Te₃.", "With spin–orbit coupling a gap in r²SCAN+rVV10 is usually too narrow, unless the bands are inverted, so it needn't be nearer the real one than the gap without."], "caution": "Some of these results are doubtful; see the notes after them.", "structure": {"cell": {"a": 7.521, "b": 4.338, "c": 10.715, "beta": 103.49}, "sites": [["Bi", "2m", 0.3964, 0, 0.1946], ["Sb", "2n", 0.1015, 0.5, 0.8087], ["Te", "1a", 0, 0, 0], ["Te", "1e", 0.5, 0.5, 0], ["Te", "2m", 0.207, 0, 0.6467], ["Te", "2n", 0.2762, 0.5, 0.3593]], "relaxed_in": "r²SCAN+rVV10", "starting_structure": "an ordered model of a disordered alloy, made by putting other elements into a structure from the Materials Project or the Crystallography Open Database and relaxing it with the learned potential PET-OMat"}, "values": {"binding_energy_from_the_valence_band_top_eV": 157.68, "binding_energy_shift_eV": 0.68, "initial_state_part_eV": 0.62, "screening_part_eV": 0.06, "counted_from": "the valence band's top", "reference_counted_from": "the Fermi level"}, "ground_state": {"method": "r²SCAN+rVV10", "program": "our DFT code", "energy_above_hull_meV_per_atom": 0, "magnetic_order": "none"}, "notes_on_the_results": {"notes": ["In the supercell of the reference, bismuth, the hole raises the Fermi level by 0.3 eV, so these energies may all be too low by up to that much."]}, "run_times": {"this_property": ["Our DFT code, r²SCAN DFPT permittivity and Born charges with their ground state (10 atoms, 96 k-points, 675-point k-mesh for the density and further k-points of its own for the field's response): 5.7 min on 16 vCPUs (AMD EPYC).", "pydefect, image-charge correction: 2 s on 4 vCPUs (Intel Xeon).", "Its runs, timed or not, include those on its reference."]}}